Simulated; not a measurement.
{"formula": "SrMgSi", "space_group": "Pnma", "property": "Raman spectrum", "method": {"name": "harmonic modes at Γ, from force constants and Raman tensors by perturbation theory in r²SCAN, with Placzek's formula for a powder's areas at 532 nm and 300 K, off resonance", "program": "The DFT code, with our own scripts for the modes, their symmetries and their areas", "known_error": "In our tests on 40 insulators, half of 110 measured Raman lines were met within 1.4%, and nine in ten within 7%."}, "notes": ["Strongest means of largest area. Widths aren't calculated, and a narrow line may stand taller.", "Only a few kinds of bond are examined in naming a mode's motion, so it may also stretch others.", "The remaining notes are on the crystal's structure and ground state.", "A real form can lie above another if it is made at high pressure or temperature. DFT can also misrank two forms, as r²SCAN puts rutile above anatase, and hcp Co above bcc."], "caution": "Some of these results are doubtful; see the notes after them.", "values": {"lines_allowed_by_symmetry": 18, "strongest_line_cm-1": null, "strongest_line_percent_of_area": null, "strongest_line_efficiency_1e-9_per_cm_per_sr": null, "total_efficiency_1e-9_per_cm_per_sr": null, "lines": [{"frequency_cm-1": 89, "symmetry": "Ag", "area_percent_of_strongest": null, "kinetic_energy_and_motion": "Sr 94%"}, {"frequency_cm-1": 100, "symmetry": "B1g", "area_percent_of_strongest": null, "kinetic_energy_and_motion": "Sr 95%"}, {"frequency_cm-1": 102, "symmetry": "Ag", "area_percent_of_strongest": null, "kinetic_energy_and_motion": "Sr 82%"}, {"frequency_cm-1": 105, "symmetry": "B2g", "area_percent_of_strongest": null, "kinetic_energy_and_motion": "Sr 88%"}, {"frequency_cm-1": 108, "symmetry": "B3g", "area_percent_of_strongest": null, "kinetic_energy_and_motion": "Sr 99%"}, {"frequency_cm-1": 126, "symmetry": "B2g", "area_percent_of_strongest": null, "kinetic_energy_and_motion": "Sr 95%"}, {"frequency_cm-1": 166, "symmetry": "Ag", "area_percent_of_strongest": null, "kinetic_energy_and_motion": "Si 60%, Mg 28%"}, {"frequency_cm-1": 169, "symmetry": "B3g", "area_percent_of_strongest": null, "kinetic_energy_and_motion": "Si 60%, Mg 40%"}, {"frequency_cm-1": 184, "symmetry": "B1g", "area_percent_of_strongest": null, "kinetic_energy_and_motion": "Si 62%, Mg 38%"}, {"frequency_cm-1": 194, "symmetry": "Ag", "area_percent_of_strongest": null, "kinetic_energy_and_motion": "Mg 56%, Si 40%"}, {"frequency_cm-1": 204, "symmetry": "B2g", "area_percent_of_strongest": null, "kinetic_energy_and_motion": "Mg 88%"}, {"frequency_cm-1": 224, "symmetry": "B2g", "area_percent_of_strongest": null, "kinetic_energy_and_motion": "Si 79%; stretches Mg–Si"}, {"frequency_cm-1": 227, "symmetry": "Ag", "area_percent_of_strongest": null, "kinetic_energy_and_motion": "Si 53%, Mg 41%; stretches Mg–Si"}, {"frequency_cm-1": 239, "symmetry": "B2g", "area_percent_of_strongest": null, "kinetic_energy_and_motion": "Mg 48%, Si 48%; stretches Mg–Si"}, {"frequency_cm-1": 245, "symmetry": "Ag", "area_percent_of_strongest": null, "kinetic_energy_and_motion": "Mg 64%, Si 33%; stretches Mg–Si"}, {"frequency_cm-1": 251, "symmetry": "B2g", "area_percent_of_strongest": null, "kinetic_energy_and_motion": "Si 58%, Mg 39%; stretches Mg–Si"}, {"frequency_cm-1": 260, "symmetry": "B1g", "area_percent_of_strongest": null, "kinetic_energy_and_motion": "Mg 58%, Si 38%; stretches Mg–Si"}, {"frequency_cm-1": 273, "symmetry": "B3g", "area_percent_of_strongest": null, "kinetic_energy_and_motion": "Mg 59%, Si 40%; stretches Mg–Si"}], "optical_modes_by_where_symmetry_allows_them": {"Raman": "6Ag + 3B1g + 6B2g + 3B3g", "infrared": "5B1u + 2B2u + 5B3u", "neither Raman nor infrared": "3Au"}, "mean_electronic_permittivity": null}, "structure": {"cell": {"a": 7.82, "b": 4.597, "c": 8.476}, "sites": [["Sr", "4c", 0.0139, 0.25, 0.1843], ["Mg", "4c", 0.1427, 0.25, 0.5646], ["Si", "4c", 0.2824, 0.25, 0.8923]], "relaxed_in": "r²SCAN", "starting_structure": "a calculated one from the Materials Project"}, "ground_state": {"method": "r²SCAN", "program": "dft", "energy_above_hull_meV_per_atom": 12, "magnetic_order": "none"}, "notes_on_the_results": {"notes": ["In r²SCAN the crystal has almost no gap, so any laser would be in resonance.", "In r²SCAN the least direct gap is only 0.27 eV, under our limit of 0.7 eV, below which a response of third order depends strongly on the gap, and may not be converged. So the lines' areas, the permittivity and any longitudinal frequency are unsettled, and nothing that rests on them counts as a value.", "By the unsettled areas, the line of largest area, at 89 cm⁻¹ and of symmetry Ag, has an efficiency of 22177 × 10⁻⁹ per cm and steradian, and 24% of the area of all the lines. Together, they have 92251 × 10⁻⁹ per cm and steradian.", "The line at 194 cm⁻¹ is 80% as strong as the strongest, so the calculation's error could make them change places.", "In the vibration at 89 cm⁻¹, with the largest move of an atom taken as 0.1 Å, the first-order changes of length include −0.02 to +0.02 Å for Mg–Si (2.79 to 2.98 Å long) and −0.07 to +0.04 Å for Sr–Si (3.25 to 3.33 Å long, and changing most at 3.25).", "With a least direct gap of only 0.27 eV in r²SCAN, the Raman strengths are rough, and in our test a gap of 1.2 eV gave ZnO the wrong strongest line. They grow fast as a gap narrows, so any error in the gap shows in them, and a laser of 2.33 eV that is near the real gap, or above it, gives other strengths, by resonance.", "A separate calculation of its harmonic spectrum, by frozen waves, found no imaginary mode at its own wavevectors.", "The remaining notes are on the crystal's structure and ground state.", "The crystal lies 12 meV per atom above another structure of this formula, one built by analogy with a form of BaMgSi, in space group P4/nmm.", "In r²SCAN, a gap as narrow as this crystal's is often half the real one, or less."]}, "run_times": {"this_property": ["r²SCAN DFPT Γ-point phonons with their ground state (12 atoms, 128 k-points): 28 s on 16 vCPUs (AMD EPYC).", "r²SCAN DFPT Raman tensors and χ⁽²⁾ with their ground state (12 atoms, 45 k-points, 1,024-point k-mesh for the density and further k-points of its own for the field's response): 11 min on 16 vCPUs (AMD EPYC).", "Together these used 3.2 vCPU-hours."]}}